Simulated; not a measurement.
{"formula": "C9H5ClFNO2S", "space_group": "P2_1/c", "property": "electric field gradients and quadrupole couplings", "method": {"name": "r²SCAN+rVV10", "program": "dft", "known_error": "In our tests on 74 crystals, 83 quadrupole couplings of various elements lay typically 10% from the measured ones, and within 25% four times in five, though small ones can be far off."}, "notes": ["The gradients are for atoms at rest. Vzz is the tensor's principal value of largest size. A coupling is the size of eQVzz/h, for the isotope's tabulated quadrupole moment Q (Stone, IAEA, INDC(NDS)-0833, 2021). A site's number counts its element's sites in the structure's order.", "Our tests had no ²H, and no ¹⁴N in a molecule. Where water or a CH₃, NH₃ or NH₄ group turns, a measured coupling is an average, and can be far smaller.", "The remaining notes are on the crystal's structure and ground state.", "In a crystal of molecules, the gap in r²SCAN+rVV10 was typically 35 to 45% narrower than by G₀W₀ in our tests."], "caution": "Some of these results are doubtful; see the notes after them.", "values": {"sites": {"C1": {"Vzz_1e21_V_per_m2": 4.04, "asymmetry": 0.29}, "C2": {"Vzz_1e21_V_per_m2": 3.82, "asymmetry": 0.22}, "C3": {"Vzz_1e21_V_per_m2": 2.98, "asymmetry": 0.22}, "C4": {"Vzz_1e21_V_per_m2": -1.93, "asymmetry": 0.91}, "C5": {"Vzz_1e21_V_per_m2": 2.23, "asymmetry": 0.85}, "C6": {"Vzz_1e21_V_per_m2": 2.59, "asymmetry": 0.39}, "C7": {"Vzz_1e21_V_per_m2": 2.17, "asymmetry": 0.36}, "C8": {"Vzz_1e21_V_per_m2": -3.89, "asymmetry": 0.94}, "C9": {"Vzz_1e21_V_per_m2": 2.92, "asymmetry": 0.42}, "H1": {"Vzz_1e21_V_per_m2": 2.75, "asymmetry": 0.05, "isotope": "2H", "quadrupole_coupling_size_MHz": 0.19, "highest_NQR_line_MHz": 0.145}, "H2": {"Vzz_1e21_V_per_m2": 2.72, "asymmetry": 0.05, "isotope": "2H", "quadrupole_coupling_size_MHz": 0.188, "highest_NQR_line_MHz": 0.143}, "H3": {"Vzz_1e21_V_per_m2": 2.75, "asymmetry": 0.08, "isotope": "2H", "quadrupole_coupling_size_MHz": 0.19, "highest_NQR_line_MHz": 0.146}, "H4": {"Vzz_1e21_V_per_m2": 2.89, "asymmetry": 0.06, "isotope": "2H", "quadrupole_coupling_size_MHz": 0.2, "highest_NQR_line_MHz": 0.153}, "H5": {"Vzz_1e21_V_per_m2": 2.71, "asymmetry": 0.09, "isotope": "2H", "quadrupole_coupling_size_MHz": 0.187, "highest_NQR_line_MHz": 0.145}, "O1": {"Vzz_1e21_V_per_m2": 11.7, "asymmetry": 0.16, "isotope": "17O", "quadrupole_coupling_size_MHz": 7.26, "highest_NQR_line_MHz": 2.17}, "O2": {"Vzz_1e21_V_per_m2": 11.6, "asymmetry": 0.26, "isotope": "17O", "quadrupole_coupling_size_MHz": 7.19, "highest_NQR_line_MHz": 2.13}, "N": {"Vzz_1e21_V_per_m2": -9.79, "asymmetry": 0.32, "isotope": "14N", "quadrupole_coupling_size_MHz": 4.84, "highest_NQR_line_MHz": 4.01}, "S": {"Vzz_1e21_V_per_m2": 6.88, "asymmetry": 0.04, "isotope": "33S", "quadrupole_coupling_size_MHz": 11.5, "highest_NQR_line_MHz": 5.77}, "Cl": {"Vzz_1e21_V_per_m2": 32.9, "asymmetry": 0.11, "Vzz_axis": "towards a neighbouring S", "isotope": "35Cl", "quadrupole_coupling_size_MHz": 65.1, "highest_NQR_line_MHz": 32.6}, "F": {"Vzz_1e21_V_per_m2": 28.0, "asymmetry": 0.17}}}, "structure": {"cell": {"a": 7.55, "b": 15.385, "c": 10.117, "beta": 131.22}, "sites": [["C", "4e", -0.0193, 0.1395, 0.2598], ["C", "4e", 0.052, 0.004, 0.1851], ["C", "4e", 0.0992, 0.5584, 0.3243], ["C", "4e", 0.21, 0.1653, 0.3516], ["C", "4e", 0.2629, 0.5713, 0.0699], ["C", "4e", 0.285, 0.03, 0.2722], ["C", "4e", 0.3702, 0.113, 0.3564], ["C", "4e", 0.3964, 0.6309, 0.0676], ["C", "4e", 0.4364, 0.5264, 0.7769], ["H", "4e", -0.0031, 0.5602, 0.6263], ["H", "4e", 0.137, 0.6816, 0.2436], ["H", "4e", 0.0823, 0.5871, 0.0066], ["H", "4e", 0.2784, 0.5389, 0.3915], ["H", "4e", 0.3698, 0.5899, 0.7148], ["O", "4e", 0.095, 0.21, 0.9587], ["O", "4e", 0.4836, 0.7493, 0.3517], ["N", "4e", 0.3448, 0.0075, 0.6466], ["S", "4e", 0.29, 0.2394, 0.9766], ["Cl", "4e", 0.3214, 0.1487, 0.8425], ["F", "4e", 0.2975, 0.7076, 0.992]], "relaxed_in": "r²SCAN+rVV10", "starting_structure": "a measured one from the Crystallography Open Database"}, "ground_state": {"method": "r²SCAN+rVV10", "program": "dft", "energy_above_hull_meV_per_atom": 338, "magnetic_order": "none"}, "notes_on_the_results": {"notes": ["Among the atoms of Cl, Vzz lies along 2 different directions.", "By Löwdin's projections, Cl's p orbital along the axis of Vzz holds 1.36 electrons, and the two across it 1.94 each on average. These counts move charge from anions to cations, so they compare only between sites with like neighbours, and to about 0.03 electron. In our tests such counts followed large changes of a gradient, but not always those of about 10%.", "Where the asymmetry is near 1, Vzz's sign and axis say little.", "The remaining notes are on the crystal's structure and ground state.", "Its volume ends 8% smaller than in the measured structure from which it began. The calculation leaves out thermal and zero-point expansion."]}, "run_times": {"this_property": ["r²SCAN+rVV10 single point with electric field gradients (80 atoms, 48 k-points): 23 s on 16 vCPUs (AMD EPYC).", "r²SCAN+rVV10 single point (80 atoms, 48 k-points): 81 s on 16 vCPUs (Intel Xeon).", "Together these used 28 vCPU-minutes."]}}